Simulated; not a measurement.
{"formula": "SrAu6Zn3", "space_group": "P2_1/c", "property": "Mössbauer parameters", "of": {"nucleus": "197Au"}, "method": {"name": "r²SCAN", "program": "dft", "known_error": "Those of linear gold(I) were 11 to 38% too small, and those of square-planar gold(III) up to 1.9 mm/s off, most of all where the measured one is near zero."}, "notes": ["Spin–orbit coupling is left out, which can move the gradients at and beside Au. In our tests it moved some heavy elements' by next to nothing, and Bi's in Bi₂Se₃ by over half.", "Where the asymmetry is near 1, the signs and Vzz's axis say little.", "The line was fitted to shifts from −1.47 to +2.45 mm/s, so one outside that range may be further off."], "values": {"sites": {"Au1": {"isomer_shift_mm_per_s": null, "quadrupole_splitting_mm_per_s": -1.21, "Vzz_1e21_V_per_m2": -10.1, "asymmetry": 0.88, "Vzz_axis": "at 27° to its shortest bond (to Zn)"}, "Au2": {"isomer_shift_mm_per_s": null, "quadrupole_splitting_mm_per_s": -2.88, "Vzz_1e21_V_per_m2": -24.2, "asymmetry": 0.88, "Vzz_axis": "at 39° to its shortest bond (to Zn)"}, "Au3": {"isomer_shift_mm_per_s": null, "quadrupole_splitting_mm_per_s": 2.06, "Vzz_1e21_V_per_m2": 18.0, "asymmetry": 0.68, "Vzz_axis": "at 65° to its shortest bond (to Zn)"}}}, "structure": {"cell": {"a": 7.007, "b": 7.108, "c": 8.8, "beta": 120.25}, "sites": [["Sr", "2a", 0, 0, 0], ["Au", "4e", 0.1375, 0.0411, 0.6836], ["Au", "4e", 0.2567, 0.6955, 0.8819], ["Au", "4e", 0.4689, 0.18, 0.2483], ["Zn", "2b", 0.5, 0, 0], ["Zn", "4e", 0.2637, 0.1593, 0.433]], "relaxed_in": "r²SCAN", "starting_structure": "a calculated one from the Alexandria database"}, "ground_state": {"method": "r²SCAN", "program": "dft", "energy_above_hull_meV_per_atom": 53, "magnetic_order": "none"}, "notes_on_the_results": {"notes": ["The parameters are for atoms at rest. Velocities are for the γ ray of 77.3 keV. The splitting has the sign of eQVzz, for the ground level's tabulated quadrupole moment Q of +547 mb (Stone, IAEA, INDC(NDS)-0833, 2021). A site's number counts its element's sites in the structure's order.", "At Au1 the isomer shift comes out as +1.66 mm/s.", "At Au2 the isomer shift comes out as +3.23 mm/s.", "At Au3 the isomer shift comes out as +2.80 mm/s.", "By Löwdin's projections in the DFT code, Au1's d orbitals hold 9.76 electrons, and dxy + dx²−y² − (dxz + dyz)/2 − dz² is +0.01, with z along the axis of Vzz; Au2's d orbitals hold 9.76 electrons, and dxy + dx²−y² − (dxz + dyz)/2 − dz² is +0.03, with z along the axis of Vzz; Au3's d orbitals hold 9.76 electrons, and dxy + dx²−y² − (dxz + dyz)/2 − dz² is −0.03, with z along the axis of Vzz. These counts move charge from anions to cations, so they compare only between sites with like neighbours, and to about 0.03 electron. A positive imbalance makes Vzz more positive, but uneven p orbitals, which aren't counted, often outweigh it.", "The isomer shift is against a source in Pt, from the density at the nucleus by a straight line that is fitted to the measured shifts of 12 sites. It misses those by nearly a fifth of their range, so the shift isn't given as a value."]}, "run_times": {"this_property": ["r²SCAN single point with electric field gradients (20 atoms, 504 k-points): 53 s on 16 vCPUs (Intel Xeon).", "r²SCAN single point with electric field gradients on a coarser k-mesh as a check (20 atoms, 252 k-points): 18 s on 16 vCPUs (AMD EPYC).", "r²SCAN single point (20 atoms, 252 k-points): 51 s on 16 vCPUs (Intel Xeon).", "Together these used 33 vCPU-minutes."]}}